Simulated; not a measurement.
{"material": "amorphous La₀.₉Ti₀.₁O₁.₅₅ on monolayer WSe₂", "family": "amorphous insulators on monolayer channels", "design": {"channel": "WSe2", "host": "La", "guest": "Ti", "share": 0.1, "nitrogen": 0}, "what": "one periodic stack of amorphous La₀.₉Ti₀.₁O₁.₅₅ and monolayer WSe₂, with two interfaces", "formula": "La38Ti4W12H8O69Se24", "method": "A stack is periodic, with one perfect trigonal prismatic sheet of 12 formula units between the two faces of a film of the insulator. The film was melted and quenched alone by the learned potential PET-MAD, with every mass set to 25 u, and four hydrogens on each face, which extra anions balance (two H₂O in an oxide). Restraints kept it within 21 Å, the anions apart, and each hydrogen on an anion near its face. That potential, with D3's dispersion, laid the sheet on the film and set the stack's height. Then r²SCAN+rVV10 relaxed its atoms for up to about eight steps at Γ, and r²SCAN at one other k-point lined up the sheet and the film's middle by the potentials at their atoms. The insulator's edges are medians over 6 cells of the glass alone, which PET-MAD quenched and r²SCAN relaxed. They are from PBE0 with 1/ε∞ of exact exchange, in one snapshot of PET-MAD's zero-point and 300 K vibrations. The sheet is cut from the 2H crystal, as r²SCAN+rVV10 relaxes that. Its edges are the free sheet's in HSE06, each moved as spin–orbit coupling moves r²SCAN's. The code is our DFT code, but for the crystal, the spin–orbit shifts and the glass's ε∞, which are VASP's.", "check_against_measurements": {"summary": "This method failed its check, against 20 barriers for holes by photoemission on MoS₂ and WS₂ of one or more layers. A change of insulator was 1.31 eV off (root mean square), where 0.5 was allowed and predicting no change gives 1.28. The values were 1.0 eV off, and the worst, one each of TiO₂ and ZnO, 2.5 eV. Three changes of channel on silica were 0.95 eV off, against 0.57. Six conduction edges by internal photoemission were from 0.4 eV too low to 1.4 eV too high. These figures are from before hydrogen was tethered to the anions in the melt. The channel's gap, which the barrier for electrons subtracts, is unchecked, as are the density, the permittivity and the bonds.", "properties": {}}, "caveats": ["The barriers rest on the dipoles of the film's faces, which the potential and the assumed amount of hydrogen set, and the standard errors leave that out. The potential feels no long-range field, and nothing keeps a film unpolarised. So a stack's barriers are for the film's middle, between faces whose own can differ by 2 eV. An insulator that is grown on a sheet may meet it quite differently, and its screening of the sheet's gap isn't included.", "A stack has a gap if r²SCAN gives it over 0.3 eV at its one k-point. The others are averaged in, and the mean is unsound if they are the majority.", "By our own rule, a cell is partly crystallised if its cations' strongest Bragg peak is over half a perfect crystal's. Glassy ones have 0.15 to 0.4 of it, and some lie between.", "The hybrid's gaps of these glasses can miss those of real films by about 2 eV either way. Silica's is 9.9 eV against a measured 8.9 (Afanas'ev and Stesmans, 2000).", "The quick quench leaves defects in some films, such as molecules of water, or silicon with under four anions."], "this_stack": {"electron_barrier_ev": 2.819, "hole_barrier_ev": 0.53, "r2scan_gap_at_one_k_point_ev": 1.478}, "mean_of_all_stacks": {"electron_barrier_ev": 3.051, "hole_barrier_ev": 0.302, "percent_with_a_gap": 100.0}, "partly_crystallised": false, "strongest_bragg_peak_of_the_cations": 0.461, "closest_pair_across_without_hydrogen": {"atoms": "Se–O", "angstrom": 2.68}, "hydrogens_on_no_anion": 0, "oxygens_with_two_or_more_hydrogens": 0, "quench_ps": 15.3, "structure_from_learned_potential": {"lattice_angstrom": [[11.424, 0.0, 0.0], [-5.712, 9.894, 0.0], [0.0, 0.0, 24.694]], "sites_fractional": [["W", 0.1554, 0.6501, 0.0545], ["Se", 0.8227, 0.3175, 0.9868], ["Se", 0.8243, 0.3194, 0.1222], ["W", 0.3245, 0.9845, 0.0551], ["Se", 0.9903, 0.6511, 0.9865], ["Se", 0.9902, 0.6502, 0.1223], ["W", 0.1557, 0.1513, 0.0544], ["Se", 0.8226, 0.816, 0.9883], ["Se", 0.8235, 0.8189, 0.1215], ["W", 0.3228, 0.487, 0.0552], ["Se", 0.989, 0.1518, 0.9872], ["Se", 0.987, 0.1502, 0.1203], ["W", 0.4905, 0.8188, 0.0546], ["Se", 0.1574, 0.485, 0.9866], ["Se", 0.1556, 0.4845, 0.1227], ["W", 0.4904, 0.3171, 0.0548], ["Se", 0.1561, 0.9834, 0.9882], ["Se", 0.1562, 0.9844, 0.1213], ["W", 0.6556, 0.6507, 0.0547], ["Se", 0.3241, 0.3208, 0.9889], ["Se", 0.3225, 0.3173, 0.1209], ["W", 0.8212, 0.9839, 0.0543], ["Se", 0.4895, 0.651, 0.9871], ["Se", 0.4909, 0.6537, 0.1218], ["W", 0.6581, 0.1518, 0.0554], ["Se", 0.3229, 0.8178, 0.9873], ["Se", 0.3227, 0.8169, 0.122], ["W", 0.8248, 0.4853, 0.0542], ["Se", 0.4919, 0.1508, 0.9885], ["Se", 0.4904, 0.151, 0.1227], ["W", 0.9894, 0.8153, 0.055], ["Se", 0.6559, 0.4839, 0.987], ["Se", 0.6573, 0.4835, 0.1213], ["W", 0.99, 0.3199, 0.0542], ["Se", 0.6567, 0.9856, 0.9876], ["Se", 0.6565, 0.9846, 0.1227], ["O", 0.7177, 0.8954, 0.3912], ["O", 0.3037, 0.6521, 0.7433], ["La", 0.1451, 0.4339, 0.8046], ["O", 0.3962, 0.7048, 0.3755], ["La", 0.9679, 0.2928, 0.2868], ["La", 0.0284, 0.9097, 0.6287], ["La", 0.4444, 0.929, 0.5861], ["O", 0.6003, 0.6243, 0.4819], ["O", 0.5227, 0.3093, 0.5285], ["O", 0.2213, 0.0744, 0.4241], ["O", 0.6966, 0.1578, 0.2535], ["O", 0.821, 0.8457, 0.5709], ["La", 0.2349, 0.4913, 0.6686], ["La", 0.6654, 0.7928, 0.6398], ["O", 0.8168, 0.1976, 0.3548], ["La", 0.4003, 0.536, 0.5385], ["O", 0.6142, 0.6956, 0.7255], ["O", 0.8109, 0.4227, 0.5703], ["O", 0.2659, 0.8305, 0.5291], ["La", 0.6751, 0.3004, 0.329], ["O", 0.7187, 0.3854, 0.7114], ["La", 0.7324, 0.8718, 0.4919], ["O", 0.6513, 0.1269, 0.5322], ["O", 0.1391, 0.8942, 0.8432], ["O", 0.0734, 0.1768, 0.7794], ["O", 0.7138, 0.5628, 0.325], ["O", 0.2826, 0.6184, 0.4774], ["Ti", 0.6463, 0.2704, 0.5591], ["La", 0.6848, 0.6291, 0.2405], ["La", 0.3922, 0.0349, 0.8514], ["O", 0.0518, 0.8894, 0.3332], ["La", 0.1943, 0.4526, 0.4029], ["O", 0.8954, 0.9409, 0.8666], ["O", 0.5839, 0.9476, 0.675], ["O", 0.04, 0.596, 0.7956], ["O", 0.4071, 0.4354, 0.6228], ["La", 0.3408, 0.2005, 0.6094], ["O", 0.7627, 0.9464, 0.781], ["O", 0.2805, 0.9555, 0.6471], ["La", 0.3126, 0.0016, 0.3446], ["O", 0.5474, 0.1833, 0.6183], ["O", 0.2524, 0.3418, 0.4813], ["O", 0.4014, 0.9499, 0.7659], ["La", 0.1135, 0.6026, 0.5476], ["O", 0.3788, 0.876, 0.2721], ["La", 0.5633, 0.474, 0.7013], ["O", 0.536, 0.9177, 0.8594], ["O", 0.4008, 0.4517, 0.3817], ["La", 0.9708, 0.019, 0.3852], ["Ti", 0.9181, 0.4611, 0.4405], ["La", 0.035, 0.9759, 0.2474], ["O", 0.1667, 0.4326, 0.5768], ["La", 0.3626, 0.6585, 0.2751], ["O", 0.8755, 0.4414, 0.2812], ["O", 0.1341, 0.6246, 0.6464], ["O", 0.4684, 0.7346, 0.5865], ["O", 0.6872, 0.5436, 0.7996], ["La", 0.8314, 0.7867, 0.7707], ["O", 0.8986, 0.8303, 0.4561], ["O", 0.0174, 0.5158, 0.3804], ["La", 0.4017, 0.2823, 0.4407], ["Ti", 0.2445, 0.2189, 0.7368], ["O", 0.5908, 0.7315, 0.2895], ["La", 0.6617, 0.9705, 0.311], ["O", 0.4071, 0.2374, 0.701], ["O", 0.5458, 0.059, 0.3656], ["La", 0.469, 0.3779, 0.8465], ["O", 0.251, 0.835, 0.4153], ["O", 0.9339, 0.3111, 0.8466], ["La", 0.7959, 0.3944, 0.8003], ["La", 0.7853, 0.6167, 0.5345], ["O", 0.2578, 0.0934, 0.2696], ["La", 0.5512, 0.1379, 0.7132], ["O", 0.4295, 0.4884, 0.2352], ["O", 0.8944, 0.0927, 0.4684], ["La", 0.894, 0.5441, 0.657], ["Ti", 0.3651, 0.7786, 0.4388], ["O", 0.9876, 0.7184, 0.5791], ["O", 0.7341, 0.3512, 0.427], ["O", 0.0376, 0.3707, 0.7168], ["La", 0.5225, 0.8278, 0.7615], ["O", 0.5732, 0.2465, 0.8279], ["O", 0.1944, 0.4769, 0.3028], ["La", 0.7869, 0.0875, 0.8498], ["La", 0.3042, 0.3028, 0.3013], ["O", 0.2923, 0.1518, 0.7956], ["La", 0.1389, 0.1263, 0.8649], ["O", 0.9063, 0.7368, 0.241], ["O", 0.7384, 0.1665, 0.7671], ["O", 0.7169, 0.5937, 0.6309], ["O", 0.9993, 0.3842, 0.4771], ["O", 0.8713, 0.9233, 0.6854], ["O", 0.1476, 0.1624, 0.6713], ["O", 0.9612, 0.614, 0.4777], ["O", 0.1453, 0.0702, 0.5535], ["O", 0.263, 0.3658, 0.8607], ["O", 0.1157, 0.2316, 0.2336], ["O", 0.8865, 0.0242, 0.292], ["La", 0.9037, 0.1327, 0.7157], ["O", 0.35, 0.1822, 0.8982], ["La", 0.6992, 0.1183, 0.4376], ["O", 0.4509, 0.2456, 0.3514], ["La", 0.0587, 0.2263, 0.5289], ["O", 0.9782, 0.7502, 0.7075], ["La", 0.602, 0.6523, 0.3828], ["La", 0.1193, 0.8872, 0.482], ["O", 0.328, 0.4011, 0.7458], ["O", 0.5239, 0.8898, 0.4719], ["O", 0.1133, 0.2411, 0.3564], ["La", 0.2001, 0.7868, 0.7207], ["La", 0.9548, 0.6499, 0.3195], ["H", 0.6821, 0.1731, 0.2165], ["H", 0.381, 0.9244, 0.2397], ["H", 0.3902, 0.4451, 0.201], ["H", 0.1517, 0.2704, 0.1987], ["H", 0.5203, 0.8618, 0.8908], ["H", 0.0575, 0.6676, 0.8208], ["H", 0.8761, 0.8897, 0.8997], ["H", 0.0919, 0.8356, 0.8733]]}, "structure_after_r2scan": {"lattice_angstrom": [[11.424, 0.0, 0.0], [-5.712, 9.894, 0.0], [0.0, 0.0, 24.694]], "sites_fractional": [["W", 0.1391, 0.6413, 0.0552], ["Se", 0.8075, 0.3081, 0.9883], ["Se", 0.808, 0.3108, 0.1237], ["W", 0.3097, 0.9772, 0.0551], ["Se", 0.9739, 0.6417, 0.987], ["Se", 0.9742, 0.6414, 0.1239], ["W", 0.14, 0.1425, 0.0555], ["Se", 0.8052, 0.8055, 0.9892], ["Se", 0.8066, 0.8083, 0.1228], ["W", 0.3067, 0.4758, 0.056], ["Se", 0.9733, 0.1449, 0.989], ["Se", 0.9715, 0.1402, 0.1232], ["W", 0.4744, 0.8096, 0.0547], ["Se", 0.1403, 0.4745, 0.9877], ["Se", 0.1412, 0.4772, 0.1242], ["W", 0.4726, 0.3049, 0.0551], ["Se", 0.1402, 0.975, 0.9883], ["Se", 0.1413, 0.9745, 0.1222], ["W", 0.6379, 0.6404, 0.0555], ["Se", 0.3077, 0.3095, 0.9882], ["Se", 0.3077, 0.3072, 0.1225], ["W", 0.8067, 0.975, 0.0555], ["Se", 0.4725, 0.6408, 0.9873], ["Se", 0.4736, 0.6451, 0.1227], ["W", 0.6407, 0.1423, 0.0569], ["Se", 0.3062, 0.8086, 0.9873], ["Se", 0.3076, 0.8088, 0.1224], ["W", 0.8089, 0.4762, 0.0552], ["Se", 0.476, 0.1418, 0.9872], ["Se", 0.4735, 0.141, 0.1244], ["W", 0.9732, 0.8059, 0.0558], ["Se", 0.6392, 0.4737, 0.9877], ["Se", 0.64, 0.4728, 0.1223], ["W", 0.9748, 0.3104, 0.0566], ["Se", 0.6423, 0.9779, 0.9882], ["Se", 0.6401, 0.9741, 0.1237], ["O", 0.7253, 0.9052, 0.3917], ["O", 0.3073, 0.6471, 0.7414], ["La", 0.1491, 0.4377, 0.8046], ["O", 0.396, 0.7078, 0.3803], ["La", 0.9844, 0.3042, 0.2891], ["La", 0.0323, 0.9133, 0.6272], ["La", 0.4609, 0.9368, 0.5775], ["O", 0.6081, 0.6265, 0.481], ["O", 0.5326, 0.3261, 0.5283], ["O", 0.2355, 0.0808, 0.4244], ["O", 0.7009, 0.1609, 0.2494], ["O", 0.8331, 0.8568, 0.572], ["La", 0.2264, 0.4727, 0.6682], ["La", 0.6709, 0.7899, 0.6398], ["O", 0.8264, 0.2062, 0.355], ["La", 0.4111, 0.5398, 0.5379], ["O", 0.621, 0.6959, 0.7279], ["O", 0.8217, 0.4299, 0.5689], ["O", 0.2791, 0.8253, 0.52], ["La", 0.6863, 0.3081, 0.3268], ["O", 0.7192, 0.3795, 0.711], ["La", 0.7274, 0.8743, 0.4954], ["O", 0.6545, 0.136, 0.5288], ["O", 0.1159, 0.8982, 0.8433], ["O", 0.0847, 0.1761, 0.7797], ["O", 0.7417, 0.5754, 0.3253], ["O", 0.2881, 0.6166, 0.4801], ["Ti", 0.6541, 0.2811, 0.5565], ["La", 0.6984, 0.6314, 0.2437], ["La", 0.3826, 0.0286, 0.8495], ["O", 0.0521, 0.8934, 0.3321], ["La", 0.2097, 0.4613, 0.4042], ["O", 0.9011, 0.9846, 0.8898], ["O", 0.5788, 0.936, 0.6744], ["O", 0.0371, 0.5878, 0.7987], ["O", 0.4169, 0.4507, 0.6253], ["La", 0.3484, 0.2083, 0.6086], ["O", 0.7691, 0.9372, 0.7909], ["O", 0.2998, 0.9601, 0.6434], ["La", 0.3192, 0.0079, 0.345], ["O", 0.5554, 0.1907, 0.615], ["O", 0.2681, 0.349, 0.4798], ["O", 0.399, 0.9471, 0.7652], ["La", 0.1104, 0.593, 0.5447], ["O", 0.2986, 0.8314, 0.272], ["La", 0.5674, 0.4736, 0.7022], ["O", 0.5152, 0.9019, 0.8627], ["O", 0.4196, 0.4658, 0.3784], ["La", 0.9766, 0.0234, 0.3868], ["Ti", 0.9219, 0.4612, 0.4359], ["La", 0.0439, 0.9855, 0.2484], ["O", 0.1715, 0.4279, 0.5753], ["La", 0.3778, 0.6743, 0.2869], ["O", 0.8848, 0.447, 0.2721], ["O", 0.1373, 0.6167, 0.6426], ["O", 0.5228, 0.768, 0.5695], ["O", 0.6863, 0.5323, 0.8002], ["La", 0.838, 0.7812, 0.7672], ["O", 0.8977, 0.8282, 0.4579], ["O", 0.0177, 0.5096, 0.3741], ["La", 0.418, 0.2929, 0.4384], ["Ti", 0.2511, 0.2209, 0.7375], ["O", 0.6126, 0.7437, 0.2903], ["La", 0.6809, 0.9829, 0.3092], ["O", 0.4093, 0.2347, 0.7011], ["O", 0.5529, 0.0626, 0.3587], ["La", 0.4725, 0.3724, 0.8459], ["O", 0.2454, 0.8317, 0.412], ["O", 0.9338, 0.2999, 0.8455], ["La", 0.796, 0.3882, 0.7989], ["La", 0.7974, 0.6268, 0.5314], ["O", 0.265, 0.099, 0.2677], ["La", 0.5479, 0.1278, 0.708], ["O", 0.4443, 0.4986, 0.2344], ["O", 0.8959, 0.0938, 0.4701], ["La", 0.8961, 0.5416, 0.6565], ["Ti", 0.3597, 0.7843, 0.4452], ["O", 0.0025, 0.7292, 0.5752], ["O", 0.7354, 0.3518, 0.426], ["O", 0.0291, 0.3644, 0.72], ["La", 0.5254, 0.8247, 0.7626], ["O", 0.5821, 0.2407, 0.8411], ["O", 0.2101, 0.4801, 0.3015], ["La", 0.7665, 0.085, 0.8538], ["La", 0.3144, 0.3122, 0.3009], ["O", 0.3071, 0.1626, 0.7995], ["La", 0.1365, 0.1334, 0.8665], ["O", 0.9219, 0.7467, 0.2337], ["O", 0.7241, 0.1484, 0.7681], ["O", 0.7288, 0.5999, 0.6327], ["O", 0.0047, 0.3882, 0.474], ["O", 0.8762, 0.9229, 0.6886], ["O", 0.1561, 0.1756, 0.6711], ["O", 0.9661, 0.614, 0.4733], ["O", 0.1575, 0.0742, 0.5537], ["O", 0.2705, 0.3753, 0.8644], ["O", 0.1195, 0.2395, 0.2289], ["O", 0.9011, 0.041, 0.2929], ["La", 0.9032, 0.1268, 0.723], ["O", 0.3381, 0.1701, 0.9051], ["La", 0.7052, 0.1209, 0.4353], ["O", 0.4631, 0.2545, 0.3487], ["La", 0.0702, 0.2252, 0.5261], ["O", 0.9896, 0.7514, 0.7056], ["La", 0.6274, 0.6636, 0.3841], ["La", 0.1244, 0.8876, 0.4804], ["O", 0.3333, 0.4009, 0.7477], ["O", 0.5257, 0.9046, 0.4699], ["O", 0.1264, 0.2468, 0.3581], ["La", 0.2122, 0.7856, 0.7121], ["La", 0.9884, 0.6604, 0.3105], ["H", 0.7317, 0.222, 0.219], ["H", 0.3109, 0.8897, 0.2417], ["H", 0.4011, 0.4548, 0.2009], ["H", 0.1728, 0.3084, 0.2028], ["H", 0.4982, 0.8405, 0.8923], ["H", 0.0581, 0.6695, 0.8181], ["H", 0.8479, 0.8902, 0.8994], ["H", 0.0672, 0.8385, 0.873]]}, "definitions": "The barrier for holes is the channel's valence edge less the insulator's, and that for electrons is the insulator's conduction edge less the channel's. By our own rule, the glass's valence edge passes over one filled level for every 20 anions, which in oxides usually puts it 0.2 to 0.7 eV under the highest, and with nitrogen can put it further. Its conduction edge passes over up to as many empty levels that are spread over fewer than ten atoms.", "run_times": ["r²SCAN and HSE06 on the channel in our DFT code, 2 runs (3 to 12 atoms): 24 to 45 s each on 16 vCPUs (AMD EPYC, Intel Xeon).", "melt, quench and vibrations of the glass with PET-MAD, 6 runs (92 atoms): 1,781 to 1,910 s each on 4 vCPUs (AMD EPYC).", "r²SCAN relaxation of the glass in our DFT code, 6 runs (92 atoms): 167 to 620 s each on 16 vCPUs (AMD EPYC).", "levels of the glass in our DFT code, once with HSE06 and twice with dielectric-dependent PBE0, 6 runs (92 atoms): 241 to 458 s each on 16 vCPUs (AMD EPYC, Intel Xeon).", "melt and quench of the film with PET-MAD, 16 runs (119 atoms): 1,855 to 2,255 s each on 4 vCPUs (AMD EPYC).", "relaxation of the sheet on the film with PET-MAD and D3, 16 runs (155 atoms): 254 to 680 s each on 4 vCPUs (AMD EPYC).", "r²SCAN+rVV10 relaxation of the stack in our DFT code, 15 runs (155 atoms): 105 to 240 s each on 16 vCPUs (AMD EPYC, Intel Xeon).", "r²SCAN+rVV10 relaxation of the stack in our DFT code, with no result as it stopped with an error, 2 runs: 330 to 452 s each on 16 vCPUs (AMD EPYC)."]}